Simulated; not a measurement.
{"formula": "GaNbO4", "space_group": "I4_1md", "property": "band gap", "method": {"name": "HSE06, without phonons or spin–orbit coupling, but for the values that name the coupling", "program": "dft", "known_error": "In our tests on 25 oxides of early transition metals to which it gave 2 to 4 eV, HSE06 missed the measured gap, mostly an edge of absorption, by 0.4 eV on average, and was usually too wide."}, "values": {"band_gap_eV": 3.45, "gap_type": "direct", "valence_top_at": "Γ", "conduction_bottom_at": "Γ", "least_direct_gap_eV": 3.45, "band_gap_with_spin_orbit_eV": 3.44}, "structure": {"cell": {"a": 6.566, "c": 6.049}, "sites": [["Ga", "4a", 0, 0, 0], ["Nb", "4a", 0, 0, 0.4901], ["O", "8b", 0, 0.1956, 0.7546], ["O", "8b", 0, 0.2006, 0.2592]], "relaxed_in": "r²SCAN", "starting_structure": "a calculated one from the Alexandria database"}, "ground_state": {"method": "r²SCAN", "program": "dft", "energy_above_hull_meV_per_atom": 52, "band_gap_eV": 2.38, "magnetic_order": "none"}, "notes_on_the_results": {"notes": ["The gap with spin–orbit coupling is HSE06's, less the 0.01 eV that the coupling takes from the gap in r²SCAN on this structure.", "The remaining notes are on the crystal's structure and ground state.", "The crystal lies 52 meV per atom above another structure of this formula, one from the Materials Project in space group C2/m."]}, "run_times": {"this_property": ["HSE06 single point (12 atoms, 4×4×4 k-mesh): 10 s on 16 vCPUs (AMD EPYC).", "r²SCAN+SOC single point with band energies (12 atoms, 4×4×4 k-mesh, with a search for the band edges over many further k-points): 13 s on 16 vCPUs (AMD EPYC).", "Together these used 6.1 vCPU-minutes.", "Of these, the runs added for a study of the band edges with spin–orbit coupling (methods run: r²SCAN+SOC) used 3.5 vCPU-minutes.", "A calculation may also rest on runs that weren't added for it."]}}